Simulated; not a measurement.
{"formula": "Ge", "space_group": "Fd-3m", "property": "point defect", "of": {"defect": "interstitial Ta"}, "method": {"name": "r²SCAN supercell at one k-point, searched from several starting structures in PBEsol, corrected for its size, and set against HSE06's band edges, with the energies of the states that are stable or nearly so from a larger supercell of 128 atoms", "program": "VASP 6.6.1, with our DFT code for the band edges and the permittivity, and pydefect 0.10.1 for the correction", "known_error": "Twenty-nine levels of Ti to Cu, nearly all in tetrahedral semiconductors, were 0.2 eV from measured ones on average, but both in gaps of over 3.5 eV were 0.8 too high; formation energies were 0.5 eV off for Schottky and Frenkel pairs, nearly all in halides, and a like calculation of neutral oxygen vacancies was 0.8 eV off; those tests had no larger supercell and no 4d or 5d guest. This method failed a later check on impurities in Ge, which was that check's only host with a gap under 1 eV. It missed 7 of 21 measured levels, and we allowed at most a fifth. With each missed one put at a band edge, it was off by 24% of the gap on average, and a guess of mid-gap by 23%. That leaves out 9 more, which it hadn't settled or hadn't been run for."}, "notes": ["Spin–orbit coupling is left out, though it is strong in the 5d shell of Ta, so any level or spin that involves that shell is less sure."], "caution": "Some of these results are doubtful; see the notes after them.", "structure": {"origin_choice": 2, "cell": {"a": 5.673}, "sites": [["Ge", "8a", 0.125, 0.125, 0.125]], "relaxed_in": "r²SCAN", "starting_structure": "a measured one from the Crystallography Open Database"}, "values": {"host_band_gap_eV": 0.77, "stable_charges": [2, 1, 0], "transition_levels": [{"charges": "+2/+1", "above_valence_band_eV": 0.12, "below_conduction_band_eV": 0.65}, {"charges": "+1/0", "above_valence_band_eV": 0.56, "below_conduction_band_eV": 0.21}], "formation_energy_with_fermi_level_at_valence_band_top_eV": {"+3": 4.54, "+2": 4.33, "+1": 4.45, "0": 5.0, "-1": 6.64, "-2": 7.13, "-3": 8.18}, "formation_energy_with_fermi_level_in_mid_gap_eV": 4.83, "growth_for_these_energies": {"favours_the_defect": "most", "chemical_potentials_from_elements_at_0_K_eV": {"Ta": -0.67}, "in_equilibrium_with": ["elemental Ge", "solid Ta₅Ge₃ from our own calculations"]}, "unpaired_electrons": {"+2": null, "+1": 0, "0": 1}, "capture_of_a_carrier": {"charge_before": 0, "captures": "hole", "zero_phonon_line_eV": 0.55, "relaxation_energy_eV": 0.21, "mean_phonon_energy_meV": 20, "huang_rhys_factor": 10.6, "classical_barrier_to_nonradiative_capture_eV": 0.14, "emission_peak_if_radiative_eV": 0.35, "emission_width_at_300_K_eV": 0.25}}, "ground_state": {"method": "r²SCAN", "program": "our DFT code", "energy_above_hull_meV_per_atom": 0, "magnetic_order": "none"}, "notes_on_the_results": {"notes": ["Charges from +3 to −3 were calculated, in a supercell of 54 atoms whose images lie 12.0 Å apart. There, at one mean-value k-point, away from Γ, VASP relaxed 17 defect structures with PBEsol, and then, with r²SCAN, the best at each charge that the defect held. A relaxation stops, often at its first step in the second functional, once it is predicted to gain under 4 meV more in the first or 8 meV in the second, and that gain is counted. One that runs out of steps may have up to 50 meV left. The size correction (after Kumagai and Oba) uses a static permittivity of 17.5. Across a direct gap of only 0.37 eV that permittivity may be too large, and so the correction too small.", "Aligned by the mean electrostatic potential, HSE06's valence-band top lies 0.12 eV below r²SCAN's, and its conduction-band bottom 0.24 eV above r²SCAN's, whose gap is 0.41 eV with the supercell's settings. Unless it is said below, a deep level stays put while those edges move, so its depth changes by that edge's shift.", "With r²SCAN, VASP also relaxed the states that are stable or nearly so in a larger supercell, of 128 atoms whose images lie 16.0 Å apart, and corrected them likewise. That changed their energies by +0.04 eV at +3, +0.07 eV at +2, +0.09 eV at +1 and +0.08 eV at 0. The results include those changes, while the structures, the relaxation that follows a capture and any other state's energy are the first cell's. Counting from the valence-band top, the first cell alone gave (+2/+1) at 0.10 eV; (+1/0) at 0.56 eV.", "No negative state was found to be stable in the gap (though the crossing (0/−2) lies only 0.30 eV inside the conduction band).", "At a charge of +2, with one unpaired electron and 54% of the atoms' spin on one Ta, it has 9 Ge at 2.49 to 2.94 Å. At a charge of +1, it has 9 Ge at 2.49 to 2.97 Å. At a charge of 0, with one unpaired electron and 45% of the atoms' spin on one Ta, it has 10 Ge at 2.48 to 3.02 Å.", "These energies put the crystal 1 meV per atom above its competing phases of other formulas, which is within the functional's error, so it is taken as level with them, which narrows the chemical potentials' range or fixes them. From its element at 0 K, whatever else that would form, it costs 0.67 eV less.", "At a charge of 0 the defect can capture a hole from the valence-band top, which frees 0.55 eV. The atoms then move, by 5.1 amu^½ Å in mass-weighted distance, and give 0.21 eV to phonons, so the emission peaks at 0.35 eV. By the forces that set off that motion, the phonons' mean energy is 20 meV, and so the Huang–Rhys factor is 11. That makes the band 0.15 eV wide at half its height in the cold, and 0.25 eV at 300 K. The two states' parabolas cross 0.14 eV up, which is the classical barrier to capture without light. Any error in HSE06's gap passes into these energies. Stiff modes rule the phonons' mean energy, so the Huang–Rhys factor is a lower bound. This isn't the light of a transition within Ta's own d or f shells, which wasn't calculated. In our tests in GaN, this method's emission peaks were 0.15 to 0.9 eV too low.", "Where Ta has a partly filled d or f shell, its levels are less sure, since r²SCAN misplaces such a shell. The spin isn't settled, since in the first supercell, with three unpaired electrons the charge of +2 lies only about 0.09 eV higher than with one. That near the valence-band top, and at so high a charge, (+2/+1) may not lie in the gap at all, given the error of the correction for the cell's size.", "At a charge of +3, where it isn't stable, the last carriers may be the band's own, which only so small a cell holds near the defect. The level (+2/+1) lies inside r²SCAN's own valence band, and would leave the gap if it moved with that edge to HSE06's. Each charge's spin was chosen at a k-point that splits degenerate levels, and in PBEsol unless another came close there, so a higher one may be the true one. Only its likeliest places were calculated, so a lower one may have been missed. Only the nearest neighbours are listed, so longer bonds may be left out.", "The functionals r²SCAN, HSE06 and DD-RSH-CAM agree that this defect can turn positive (a donor level), and that it is stable at a charge of +2, +1 and 0. A level counts here however deep it is, and needn't dope the crystal. Of the levels that can be compared, (+2/+1) differs most: r²SCAN, HSE06 and DD-RSH-CAM put it 16%, 35% and 28% of the way up their gaps, and differ by 19% of the gap. These results aren't independent: each hybrid starts from r²SCAN's structures and spins and tries no other charge, and r²SCAN takes HSE06's band edges.", "Across a series of dopants between the atoms in this crystal, r²SCAN, HSE06 and DD-RSH-CAM mostly agree on the trend of the levels that all three give as values. Among 8 dopants, 22 pairs of those levels have the same charges and lie at least 5% of the gap apart in some functional, and all three put 20 of these pairs in the same order. That leaves out any level that one of them doesn't settle, on which they may agree less. On whether a dopant can turn positive, negative, both or neither anywhere in the gap, they agree for 12 of the 14 whose stable charges all three give.", "The remaining notes are on the crystal's structure and ground state.", "In r²SCAN, a gap as narrow as this crystal's is often half the real one, or less."]}, "run_times": {"this_property": ["Our DFT code, r²SCAN single point (2 atoms, 6×6×6 k-mesh): 4 s on 4 vCPUs (Intel Xeon).", "Our DFT code, HSE06 single point with band energies (2 atoms, 7×7×7 k-mesh, bands at 3 k-points): 10 s on 16 vCPUs (AMD EPYC).", "Our DFT code, r²SCAN single point with band energies (2 atoms, 7×7×7 k-mesh, bands at 4 k-points): 5 s on 4 vCPUs (Intel Xeon).", "Our DFT code, r²SCAN DFPT Γ-point phonons, permittivity and Born charges with their ground state (2 atoms, 9×9×9 k-mesh, further k-points of its own for the field's response): 20 s on 4 vCPUs (Intel Xeon).", "pydefect, finite-size charge corrections, 30 runs: 2 to 3 s each on 4 vCPUs, summing to 78 s.", "Its runs, timed or not, include those on the perfect crystal, and any on an element, but not those behind its hull of competing phases."]}}